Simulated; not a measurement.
{"formula": "Li3N", "space_group": "P6_3/mmc", "property": "phonon spectrum", "method": {"name": "harmonic phonons by finite displacements in r²SCAN", "program": "Our DFT code for the forces and phonopy 4.13 for the interpolation, with our own scripts for the force constants and sums", "known_error": "In our tests of r²SCAN, 11 of 136 crystals with a measured structure had an imaginary mode, and in 7 crystals whose lowest mode was at 20i to 73i cm⁻¹, VASP's lay within 9 cm⁻¹ of it."}, "notes": ["The force constants are from frozen waves at 8 distinct wavevectors, on a superlattice that is at least 12 Å across.", "The LO–TO splitting is from Born charges and ε∞ found by perturbation theory in our DFT code with r²SCAN.", "The optical frequencies at Γ are without the shift of the longitudinal modes.", "The zone's boundary is listed only where a wave doubles the cell.", "The dispersion's lines are in the reciprocal axes of the conventional cell, and run from Γ up to the wave that doubles the primitive cell. A point with * is interpolated, which is least sure for the lowest branches, and can make a real mode imaginary. At ζ = 0 the longitudinal modes have their shift for that direction.", "A negative frequency is an imaginary one.", "The remaining notes are on the crystal's structure and ground state.", "A real form can lie above another if it is made at high pressure or temperature. DFT can also misrank two forms, as r²SCAN puts rutile above anatase, and hcp Co above bcc.", "The gap in r²SCAN is typically 20 to 30% too narrow, by our tests."], "caution": "Some of these results are doubtful; see the notes after them.", "values": {"has_imaginary_modes": true, "most_imaginary_frequency_cm-1": -67, "most_imaginary_at": "K", "highest_frequency_cm-1": 706, "optical_frequencies_at_gamma_cm-1": [237, 237, 284, 284, 338, 362, 362, 401, 402, 433, 439, 439, 468, 468, 550, 582, 582, 584, 607, 607, 628], "highest_longitudinal_frequency_at_gamma_cm-1": 654, "frequencies_at_zone_boundary_cm-1": {"M": [81, 102, 144, 219, 239, 280, 304, 334, 337, 339, 420, 424, 432, 439, 468, 498, 505, 568, 572, 598, 617, 638, 650, 706], "A": [134, 134, 134, 134, 251, 251, 341, 341, 341, 341, 418, 418, 451, 451, 451, 451, 533, 533, 596, 596, 596, 596, 649, 649], "L": [156, 156, 168, 168, 267, 267, 300, 300, 338, 338, 412, 412, 425, 425, 477, 477, 545, 545, 595, 595, 620, 620, 687, 687]}, "dispersion_cm-1": {"(ζ, 0, 0)": {"ζ = 0": [0, 0, 0, 237, 237, 284, 284, 338, 362, 401, 402, 433, 439, 439, 468, 468, 519, 550, 582, 584, 607, 607, 628, 654], "ζ = 1/8*": [66, 68, 121, 238, 246, 274, 277, 346, 352, 385, 399, 411, 417, 444, 474, 493, 524, 556, 579, 586, 592, 616, 645, 656], "ζ = 1/4*": [110, 116, 170, 233, 250, 252, 317, 320, 340, 364, 370, 410, 429, 454, 488, 493, 506, 574, 577, 580, 599, 632, 651, 676], "ζ = 3/8*": [85, 136, 141, 228, 243, 290, 296, 312, 336, 351, 413, 414, 431, 453, 463, 501, 502, 568, 574, 601, 606, 643, 645, 698], "ζ = 1/2": [81, 102, 144, 219, 239, 280, 304, 334, 337, 339, 420, 424, 432, 439, 468, 498, 505, 568, 572, 598, 617, 638, 650, 706]}, "(ζ, ζ, 0)": {"ζ = 0": [0, 0, 0, 237, 237, 284, 284, 338, 362, 401, 402, 433, 439, 439, 468, 468, 519, 550, 582, 584, 607, 607, 628, 654], "ζ = 1/6": [129, 161, 161, 199, 241, 244, 328, 332, 336, 367, 382, 409, 426, 446, 476, 515, 516, 519, 588, 589, 615, 634, 657, 679], "ζ = 1/4*": [84, 146, 148, 210, 230, 265, 300, 328, 383, 394, 407, 409, 425, 457, 472, 473, 489, 511, 596, 614, 619, 642, 665, 693], "ζ = 1/3": [-67, 153, 153, 234, 239, 239, 282, 363, 408, 408, 414, 414, 419, 424, 477, 477, 486, 486, 608, 620, 620, 629, 687, 687], "ζ = 1/2": [81, 102, 144, 219, 239, 280, 304, 334, 337, 339, 420, 424, 432, 439, 468, 498, 505, 568, 572, 598, 617, 638, 650, 706]}, "(0, 0, ζ)": {"ζ = 0": [0, 0, 0, 237, 237, 284, 284, 338, 362, 362, 402, 429, 439, 439, 468, 468, 550, 582, 582, 584, 607, 607, 625, 628], "ζ = 1/8*": [34, 34, 69, 223, 223, 294, 294, 335, 360, 360, 402, 429, 439, 439, 466, 466, 545, 576, 583, 583, 606, 606, 630, 632], "ζ = 1/4*": [68, 68, 135, 197, 197, 312, 312, 322, 357, 357, 404, 428, 442, 442, 462, 462, 536, 560, 586, 586, 604, 604, 640, 640], "ζ = 3/8*": [101, 101, 167, 167, 197, 294, 328, 328, 351, 351, 411, 424, 445, 445, 456, 456, 531, 544, 591, 591, 600, 600, 646, 646], "ζ = 1/2": [134, 134, 134, 134, 251, 251, 341, 341, 341, 341, 418, 418, 451, 451, 451, 451, 533, 533, 596, 596, 596, 596, 649, 649]}}, "density_of_states": {"bin_width_cm-1": 40, "percent_of_modes": [0, 1, 2, 6, 5, 5, 6, 7, 8, 5, 11, 7, 7, 4, 7, 9, 7, 3], "percent_imaginary": 0.1}, "mean_frequency_cm-1": null, "zero_point_energy_meV_per_atom": null, "vibrational_entropy_J_per_K_mol_atoms": null, "isochoric_heat_capacity_J_per_K_mol_atoms": null}, "structure": {"cell": {"a": 3.523, "c": 6.267}, "sites": [["Li", "2b", 0, 0, 0.25], ["Li", "4f", "1/3", "2/3", 0.5773], ["N", "2c", "1/3", "2/3", 0.25]], "relaxed_in": "r²SCAN", "starting_structure": "a calculated one from the Materials Project"}, "ground_state": {"method": "r²SCAN", "program": "our DFT code", "energy_above_hull_meV_per_atom": 8, "magnetic_order": "none"}, "notes_on_the_results": {"notes": ["There are imaginary modes at 1 of the 8 wavevectors that were calculated. The lowest calculated mode is 67i cm⁻¹ at K. It has 100% of its kinetic energy on Li. Li moves furthest. So the crystal would distort at 0 K, unless zero-point motion prevents it. Heat can make such a structure stable, which harmonic phonons can't show.", "The sums over the modes don't count as values, since they need every mode to be real. With every imaginary mode taken as a real one of the same size, the sums over the zone give a mean frequency of 414 cm⁻¹, a zero-point energy of 77.1 meV per atom, and at 298 K an entropy of 14.5 and a heat capacity of 17.8 J/(K·mol of atoms).", "The remaining notes are on the crystal's structure and ground state.", "The crystal lies 8 meV per atom above another structure of this formula, a measured one (COD 4311893) in space group P6/mmm."]}, "run_times": {"this_property": ["Our DFT code, r²SCAN single point (8 atoms, 648 k-points): 7 s on 4 vCPUs (AMD EPYC).", "Our DFT code, r²SCAN single point, 30 runs: from 5 s (8 atoms, 648 k-points) to 27 s (48 atoms, 108 k-points) on 16 vCPUs, summing to 6.8 min.", "Our DFT code, r²SCAN DFPT permittivity and Born charges with their ground state (8 atoms, 320 k-points, further k-points of its own for the field's response): 12 s on 4 vCPUs (AMD EPYC).", "phonopy, phonon spectrum and thermal properties from given force constants (8 atoms): 2 s on 4 vCPUs (AMD EPYC).", "phonopy, phonon density of states from given force constants (8 atoms): 2 s on 4 vCPUs (AMD EPYC).", "phonopy, phonon dispersion from given force constants (8 atoms): 1 s on 4 vCPUs (AMD EPYC).", "Together these used 1.8 vCPU-hours."]}}